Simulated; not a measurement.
{"formula": "Ag2CuCoO4", "space_group": "P2/m", "property": "magnetic ground state among collinear orders", "method": {"name": "r²SCAN+U (U = 2.3 eV on Co)", "program": "dft", "known_error": "On oxides and halides with a U in our tests, it told rightly whether a magnet has a net moment or is an antiferromagnet in 158 of 184, missed measured ordered moments by 0.3 μB on average, and gave an order to 10 of 11 that really have none. Its competing phases and elements may have used any of our builds. Put on one zero, their energies agreed within 0.13 meV per atom in nine of ten, but about one magnetic run in fifty ended in another state."}, "notes": ["The moments are spins alone, and a site's is that within a sphere whose radius is about 0.4 of its atom's shortest bond.", "A label such as O1 counts that element's sites, in the structure's order.", "r²SCAN binds monovalent Cu in oxides too weakly against divalent Cu and the metal, by about 0.1 eV for each Cu atom in our test against measurement. So it makes Cu₂O unstable against CuO and Cu, though the real one is stable."], "caution": "Some of these results are doubtful; see the notes after them.", "values": {"magnetic_order": "antiferromagnetic", "kind_of_order_is_decided_in_this_method": true, "net_moment_μB_per_formula_unit": 0.0, "site_moments_μB": {"Cu": [0.96, -0.96], "O1": [0.27, -0.27], "O2": [0.14, -0.14]}, "list_of_orders": [{"order": "the ground state's order (spins opposed in none of the Cu–Cu pairs at 2.91 Å and all at 5.07 Å)", "energy_meV_per_magnetic_atom": -39}, {"order": "parallel spins", "energy_meV_per_magnetic_atom": 0}, {"order": "no moments", "energy_meV_per_magnetic_atom": 409}, {"order": "Co opposed to Cu (spins opposed in none of the Cu–Cu pairs at 2.91 Å, all of the Co–Cu pairs at 2.92 Å, none of the Cu–Cu pairs at 5.07 Å and all of the Co–Cu pairs at 6.36 Å) (1.8 μB on Co)", "energy_meV_per_magnetic_atom": 695}, {"order": "spins opposed in all of the Cu–Cu pairs at 2.91 Å, half of the Co–Cu pairs at 2.92 Å, all of the Cu–Cu pairs at 5.07 Å and half of the Co–Cu pairs at 6.36 Å (1.8 μB on Co)", "energy_meV_per_magnetic_atom": 755}]}, "structure": {"cell": {"a": 5.057, "b": 2.907, "c": 6.364, "beta": 105.42}, "sites": [["Ag", "1a", 0, 0, 0], ["Ag", "1e", 0.5, 0.5, 0], ["Cu", "1f", 0, 0.5, 0.5], ["Co", "1g", 0.5, 0, 0.5], ["O", "2m", 0.124, 0, 0.3389], ["O", "2n", 0.3968, 0.5, 0.6593]], "relaxed_in": "r²SCAN+U (U = 2.3 eV on Co)", "starting_structure": "a calculated one, made by putting other elements into a structure from the Materials Project or the Crystallography Open Database and relaxing it with the learned potential PET-OMat"}, "ground_state": {"method": "r²SCAN+U", "program": "dft", "energy_above_hull_meV_per_atom": 1}, "notes_on_the_results": {"notes": ["By their coarse meshes of k-points, the list's energies can be several meV off.", "Spins are parallel out to 2.91 Å, and opposed in all of the Cu–Cu pairs at 5.06 Å and in none at 5.81 Å. The spins form alternating (100) layers, 4.9 Å apart.", "This is the lowest state found from 21 collinear starts. The list's distances and energies, per Cu, are from rougher runs with fewer k-points, on the structure relaxed from parallel spins. With the two compared states relaxed and with the full k-points, this state lies 39 meV per Cu below parallel spins. The list leaves out further states, from +697 up. In the list, the states at 0, +409, +695 and +755 are metals.", "A run that starts from free atoms' orbitals, with high parallel spins, ends instead in a metal with moments of 1.8 μB. That lies 93 meV per atom above the lowest state that a search of the orbitals finds, with both on a starting guess that a learned potential had relaxed and DFT hadn't.", "The crystal has moments on Cu, which has no U, and in our tests on such compounds the gap in r²SCAN+U was typically a third of HSE06's."]}}